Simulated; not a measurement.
{"formula": "Cu2CdSnTeSe3", "space_group": "Cm", "property": "lattice thermal conductivity", "of": {"temperature_K": 300}, "method": {"name": "the phonons' Boltzmann equation with three-phonon, four-phonon and isotope scattering but none by electrons, and wave-like tunnelling between branches, on forces from r²SCAN+rVV10", "program": "The DFT code, phono3py 4.13 and FourPhonon 1.3, with our own scripts for the force constants", "known_error": "In our test of r²SCAN near 300 K on 44 crystals that are bonded in three dimensions, it lay typically 13% above single crystals' measured values and 50% above polycrystals', and one in ten was off by a factor of 2. None of those was a metal or a magnet, or held hydrogen."}, "notes": ["Te and Se are ordered here on sites with like surroundings, over which a real sample may mix them at random. The conductivity is the ordered model's. Scattering by disorder is left out, so the disordered alloy's may be several times lower, above all where it mixes unlike masses.", "The conductivity is a mean over directions, for the perfect lattice as it is at 0 K, whether or not that survives to this temperature.", "The force constants were fitted to the forces in 178 randomly displaced supercells, without the long-range forces of Born charges, which need a gap.", "The strongest bonds set the cubic forces' share, which says little of a loosely held atom.", "The carriers' medians are weighted by the heat that each mode carries, and that of the free path needn't be the product of the other two. These medians follow whichever modes still carry the heat, so more scattering can raise them.", "Branches are counted from the lowest at each wavevector.", "The phonons' mesh has 1,458 wavevectors, and a listed mode's share of the heat is that of all its equivalent wavevectors together. The modes nearest Γ also stand for the longer waves that the mesh misses, so their shares, and those of the lowest frequencies, depend on the mesh. The four-phonon rates are sampled at random, so the lifetime and share of a mode that is scattered mostly that way can be far off.", "Tunnelling between branches is in the conductivity, and is left out of the shares of the heat and of the medians.", "The grains' walls are taken to scatter every phonon. The values by axis within one grain have the bulk crystal's tunnelling.", "An element's sites are numbered in the order in which the structure lists them.", "The heat capacity and the diffusivity too are the vibrations' alone.", "The supercells' electrons are smeared by 0.2 eV, which weakens any anomaly that comes from the Fermi surface.", "Wavevectors q are in the reciprocal axes of the conventional cell.", "The values leave out spin–orbit coupling.", "The remaining notes are on the crystal's structure and ground state.", "r²SCAN+rVV10 puts Cu's and Ag's filled d levels too high, so such a compound's gap is typically 0.6 to 1.1 eV too narrow, and can close."], "values": {"conductivity_W_per_m_K": 4.1, "conductivity_by_axis_W_per_m_K": {"a": 4.3, "b": 4.3, "c": 3.9}, "principal_conductivities_W_per_m_K": [3.7, 4.3, 4.3], "isotopically_pure_conductivity_W_per_m_K": 4.1, "conductivity_in_100_nm_grains_W_per_m_K": 2.0, "conductivity_by_axis_within_one_100_nm_grain_W_per_m_K": {"a": 2.2, "b": 2.2, "c": 1.8}, "frequency_below_which_heat_is_carried_in_100_nm_grains_cm-1": {"50%": 36, "90%": 86}, "percent_of_heat_by_the_lowest_three_branches_in_100_nm_grains": 69, "lattice_thermal_diffusivity_mm2_per_s": 2.6, "isochoric_heat_capacity_MJ_per_m3_K": 1.56, "heat_carriers": {"median_free_path_nm": 130, "median_speed_km_per_s": 1.9, "median_lifetime_ps": 61, "percent_of_heat_capacity_that_carries_half_the_heat": 0.48}, "frequency_below_which_heat_is_carried_cm-1": {"50%": 27, "90%": 67}, "percent_of_heat_by_frequency_cm-1": {"0 to 10": 8, "10 to 20": 23, "20 to 30": 30, "30 to 40": 18, "40 to 50": 6, "50 to 60": 3, "60 to 70": 3, "70 to 80": 3, "80 to 90": 2, "over 90": 4}, "percent_of_heat_by_branch": {"1": 31, "2": 31, "3": 22, "4": 1, "5": 1, "6": 2, "7 to 24": 12}, "modes_that_carry_the_most_heat": [{"branch": 3, "at": "q = (0, 1/9, 0)", "equivalent_wavevectors": 2, "frequency_cm-1": 18, "speed_km_per_s": 4.0, "lifetime_ps": 170, "percent_of_heat": 2.8}, {"branch": 3, "at": "q = (1/9, 0, 0)", "equivalent_wavevectors": 2, "frequency_cm-1": 22, "speed_km_per_s": 4.0, "lifetime_ps": 120, "percent_of_heat": 2.6}, {"branch": 3, "at": "q = (1/9, 1/9, −1/9)", "equivalent_wavevectors": 4, "frequency_cm-1": 27, "speed_km_per_s": 3.7, "lifetime_ps": 83, "percent_of_heat": 2.5}, {"branch": 3, "at": "q = (0, 0, 1/9)", "equivalent_wavevectors": 2, "frequency_cm-1": 23, "speed_km_per_s": 3.5, "lifetime_ps": 140, "percent_of_heat": 2.4}, {"branch": 3, "at": "q = (1/9, 0, −1/9)", "equivalent_wavevectors": 2, "frequency_cm-1": 22, "speed_km_per_s": 4.0, "lifetime_ps": 110, "percent_of_heat": 2.4}, {"branch": 3, "at": "q = (1/9, 1/9, 0)", "equivalent_wavevectors": 4, "frequency_cm-1": 27, "speed_km_per_s": 3.7, "lifetime_ps": 76, "percent_of_heat": 2.3}, {"branch": 1, "at": "q = (1/9, 1/9, 0)", "equivalent_wavevectors": 4, "frequency_cm-1": 12, "speed_km_per_s": 2.1, "lifetime_ps": 220, "percent_of_heat": 2.1}, {"branch": 2, "at": "q = (0, 1/9, 0)", "equivalent_wavevectors": 2, "frequency_cm-1": 10, "speed_km_per_s": 2.1, "lifetime_ps": 390, "percent_of_heat": 1.9}], "heat_capacity_weighted_anharmonic_linewidth_percent_of_frequency": 3.7, "cubic_forces_at_classical_thermal_displacements_percent_of_harmonic": 23, "four_phonon_percent_of_heat_carrying_phonons_scattering": 18, "tunnelling_percent_of_conductivity": 3}, "structure": {"cell": {"a": 8.385, "b": 8.365, "c": 7.141, "beta": 125.45}, "sites": [["Cu", "4b", 0, 0.237, 0], ["Cd", "2a", 0.4948, 0, 0.4763], ["Sn", "2a", 0.98, 0, 0.4839], ["Te", "2a", 0.383, 0, 0.777], ["Se", "2a", 0.8825, 0, 0.7668], ["Se", "4b", 0.352, 0.257, 0.2074]], "relaxed_in": "r²SCAN+rVV10", "starting_structure": "a calculated one from the Open Quantum Materials Database"}, "ground_state": {"method": "r²SCAN+rVV10", "program": "dft", "energy_above_hull_meV_per_atom": 21, "magnetic_order": "none"}, "notes_on_the_results": {"notes": ["The direction of the lowest principal value lies along the normal to a and b.", "In r²SCAN+rVV10 the crystal has no gap, or one of under 0.1 eV. Heat that electrons carry, which is most of a good metal's, is left out, and so is their scattering of phonons. In our test, InAs, InSb and black phosphorus, whose calculated gaps are under 0.1 eV, came within 13% of their measured conductivities. Cu, TiC and θ-TaN came within 15% of the lattice's part in published calculations that have that scattering, but W was 4 times as high. Al was about 2 to 3.5 times as high as published even without it. TiN, HfN, TaC and NbC, which were checked for their high values, were 4 to 9 times as high as published lattice parts.", "The conductivity would be 22% higher without four-phonon scattering, and 1% lower in the relaxation-time approximation.", "Our own correction for the longest sound waves, which phono3py's mesh samples poorly, gives 14% of the conductivity.", "Tunnelling isn't calculated again for the mean values without four-phonon scattering, with one isotope of each element and in grains, but is held at 0.11 W/(m K).", "By the fitted force constants, the lowest optical mode at Γ is 44 cm⁻¹, moving the atoms mostly along a, with 32% of its kinetic energy on Cu, 28% on Se (22% on Se2), 27% on Cd and 11% on Te; and the lowest mode of the waves that double the cell, at q = (1, 0, 1/2), is 35 cm⁻¹, moving the atoms mostly along a, with 36% of its kinetic energy on Cd, 30% on Te, 20% on Sn and 13% on Se (12% on Se1). Under 40 cm⁻¹ the fit can be off by tens of cm⁻¹, and can hide a weak instability.", "A separate calculation of its harmonic spectrum, by frozen waves, found no imaginary mode at its own wavevectors."]}, "run_times": {"this_property": ["Drawing of randomly displaced supercells: 1 s on 4 vCPUs (AMD EPYC).", "r²SCAN+rVV10 single point, 182 runs: from 20 s (24 atoms, 32 k-points) to 1.7 min (40 atoms, 60 k-points) on 16 vCPUs, summing to 2.0 h.", "phono3py and FourPhonon, phonon Boltzmann transport with three-phonon scattering and randomly sampled four-phonon processes, after a fit of force constants to given forces (8 atoms, 1,458 three-phonon q-points): 5.1 min on 16 vCPUs (AMD EPYC).", "Together these used 34 vCPU-hours."]}}